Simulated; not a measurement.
{"formula": "Zr2TaTe6", "space_group": "C2/m", "property": "one free layer's structure and bands, and the energy to peel it off the crystal", "method": {"name": "r²SCAN+rVV10", "program": "dft", "known_error": "In our tests its exfoliation energies lay within the wide scatter of measurements for three crystals and 35% under the one measurement for a fourth, and of gapless layers only graphene has been compared, whose work function it put 0.3 eV too low."}, "notes": ["The layer's values leave out spin–orbit coupling.", "The shortest contact between the crystal's layers is Te–Te.", "The layer was relaxed with about 14 Å of vacuum between its images, keeping its symmetry, and wasn't tested for distortions or unstable vibrations. Its cell is converged to about 0.3% by its stress, with any steps made between relaxations in fixed cells.", "The space group and the ground state are the bulk crystal's, as are the sizes of the errors in the later notes, though their warnings about the method hold for the layer too."], "caution": "Some of these results are doubtful; see the notes after them.", "structure": {"free_layer": {"layer_group_in_its_standard_setting": "c2/m11", "cell": {"a": 3.877, "b": 10.276, "gamma": 100.87}, "columns": ["element", "x", "y", "height_Å"], "atoms": [["Zr", 0.666, 0.3321, -0.005], ["Zr", 0.334, 0.6679, 0.005], ["Ta", 0.0, 0.0, 0.0], ["Te", 0.2224, 0.4447, -1.827], ["Te", 0.8926, 0.7852, -1.785], ["Te", 0.5522, 0.1044, -1.753], ["Te", 0.4478, 0.8956, 1.753], ["Te", 0.1074, 0.2148, 1.785], ["Te", 0.7776, 0.5553, 1.827]], "relaxed_in": "r²SCAN+rVV10"}, "bulk_crystal": {"cell": {"a": 15.186, "b": 3.877, "c": 9.548, "beta": 108.9}, "sites": [["Zr", "4i", 0.3343, 0, 0.6683], ["Ta", "2a", 0, 0, 0], ["Te", "4i", 0.02, 0, 0.3032], ["Te", "4i", 0.311, 0, 0.3547], ["Te", "4i", 0.3619, 0, 0.9819]], "relaxed_in": "r²SCAN+rVV10", "starting_structure": "a calculated one from the Alexandria database"}}, "values": {"exfoliation_energy_meV_per_Å2": 22.5, "exfoliation_energy_meV_per_atom": 98, "exfoliation_energy_from_a_better_stacking_meV_per_Å2": 22.7, "layer_band_gap_eV": 0.0, "layer_states_at_fermi_level_per_eV_per_atom": 0.41, "layer_work_function_eV": 4.75, "layer_magnetic_order": "none", "layer_thickness_between_outermost_nuclei_Å": 3.65, "layer_strain_when_freed_percent": 0.0, "layer_spacing_in_the_crystal_Å": 6.8, "shortest_contact_between_layers_Å": 3.88}, "ground_state": {"method": "r²SCAN+rVV10", "program": "dft", "energy_above_hull_meV_per_atom": 29, "magnetic_order": "none"}, "notes_on_the_results": {"notes": ["By an estimate from runs of rigid layers, the crystal would gain 0.3 meV/Å² by sliding its layers to another stacking."]}, "run_times": {"this_property": ["r²SCAN+rVV10 single point, 12 runs (9 atoms): from 14 s (84 k-points, cell with vacuum) to 44 s (840 k-points) on 16 vCPUs (AMD EPYC), summing to 6.2 min.", "r²SCAN+rVV10 relaxation in a fixed cell, 3 runs (9 atoms, 84 k-points, cell with vacuum, 4 steps): 14 to 22 s each on 16 vCPUs (AMD EPYC), summing to 54 s.", "r²SCAN+rVV10 single point with band energies (9 atoms, 84 k-points, bands at 96 k-points, cell with vacuum): 22 s on 16 vCPUs (AMD EPYC).", "Together these used 2.0 vCPU-hours."]}}